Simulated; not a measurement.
{"formula": "WPd6Al", "space_group": "P4/mmm", "property": "magnetic ground state among collinear orders", "method": {"name": "r²SCAN", "program": "dft", "known_error": "On metals with no moment on V to Ni or in an f shell in our tests, it told rightly whether a magnet has a net moment or is an antiferromagnet in 4 of 7, gave moments to 7 of 18 that have no magnetic order, and made weak magnets' moments several times too large. Its competing phases and elements may have used any of our builds. Put on one zero, their energies agreed within 0.13 meV per atom in nine of ten, but about one magnetic run in fifty ended in another state."}, "notes": ["The moments are spins alone, and a site's is that within a sphere whose radius is about 0.4 of its atom's shortest bond.", "The values with spin–orbit coupling rest on a further run, with no atom moved and the spins started along c. All the others leave it out.", "The polarisation is averaged over about 0.1 eV."], "caution": "Some of these results are doubtful; see the notes after them.", "structure": {"cell": {"a": 3.881, "c": 7.803}, "sites": [["W", "1a", 0, 0, 0], ["Pd", "1c", 0.5, 0.5, 0], ["Pd", "1d", 0.5, 0.5, 0.5], ["Pd", "4i", 0, 0.5, 0.2461], ["Al", "1b", 0, 0, 0.5]], "relaxed_in": "r²SCAN", "starting_structure": "a calculated one from the Alexandria database"}, "values": {"magnetic_order": "ferromagnetic", "kind_of_order_is_decided_in_this_method": false, "net_moment_μB_per_formula_unit": 0.65, "magnetisation_T": 0.064, "site_moments_μB": {"W": 0.43}, "spin_polarisation_at_fermi_level_percent": 34, "with_spin_orbit": {"sizes_of_spin_moments_μB": {"W": 0.0}, "net_spin_moment_μB_per_formula_unit": 0.0}, "without_it_on_the_same_k_points": {"sizes_of_spin_moments_μB": {"W": 0.24}, "net_spin_moment_μB_per_formula_unit": 0.38}, "list_of_orders": [{"order": "parallel spins", "energy_meV_per_magnetic_atom": 0}, {"order": "spins opposed in all of the W–W pairs at 7.80 Å", "energy_meV_per_magnetic_atom": 3.1}, {"order": "no moments", "energy_meV_per_magnetic_atom": 5.8}]}, "ground_state": {"method": "r²SCAN", "program": "dft", "energy_above_hull_meV_per_atom": 73}, "notes_on_the_results": {"notes": ["By their coarse meshes of k-points, the list's energies can be several meV off.", "The magnetic order is undecided, since the lowest states are too close to rank with confidence. One of them has opposed spins and no net moment, and the values are for another. DFT often gives a metal weak moments that the real one lacks, so this one's may not be real.", "This is the lowest state found from seven collinear starts. The list's distances and energies, per W, are from rougher runs with fewer k-points, on the structure relaxed from parallel spins. With the full k-points, and relaxed only where that promised a gain, the best other state lies 3.0 meV per W higher.", "Its states at the Fermi level have no value with spin–orbit coupling, since the ground state and the further runs with it and without it don't all have the same net moment, which may or may not be the coupling's doing.", "The moments vanish in a run with spin–orbit coupling, so the magnetic order that is given may exist only without it."]}}